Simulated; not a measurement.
{"formula": "Ni3PaO6", "space_group": "R3", "property": "relaxed structure and formation energy", "method": {"name": "r²SCAN+U (U = 2.4 eV on Ni)", "program": "dft", "known_error": "On oxides and halides with a U in our tests, it missed measured formation enthalpies by 0.03 eV per atom and volumes by 1% on average."}, "notes": ["A learned potential took the relaxation's first steps, and DFT finished it. No distortion of lower symmetry was looked for, except any that an order of spins or orbitals brings, so the crystal may be unstable against one.", "The values with spin–orbit coupling rest on a further run, with no atom moved and the spins started along c. All the others leave it out. With Pa to Cm we haven't tested the coupling's effect on the formation energy against measurement, and it can differ much between functionals and between programs.", "The hull is built from a list of measured and predicted phases of these elements, in the same method. Most of those were relaxed by a learned potential and then loosely by DFT, which in a few left the potential's cell as it was.", "The energies of the metals with a U, and of O₂, F₂ and Cl₂, each have a shift that is fitted to measured formation enthalpies.", "A label such as Ni1 counts that element's sites, in the structure's order.", "The formation energy is relative to Ni's fitted energy, tetragonal Pa and O₂'s fitted energy.", "Our list of phases has no other structure of this formula, so none was compared.", "Few compounds of Pa have been made, so a missing competing phase is likelier than usual.", "Protactinium has no stable isotope, so this crystal is radioactive.", "Its gap is called direct or indirect in the zone of the magnetic cell, which is twice as large as the crystal's primitive cell and folds its bands.", "In our tests on oxides of divalent Mn or Ni, the gap in r²SCAN with a U was mostly too narrow, by up to 1.8 eV.", "r²SCAN+U can choose the wrong magnetic order, or give one to a crystal that really has none."], "caution": "Some of these results are doubtful; see the notes after them.", "structure": {"cell": {"a": 5.223, "c": 13.96}, "sites": [["Ni", "3a", 0, 0, 0], ["Ni", "3a", 0, 0, 0.2015], ["Ni", "3a", 0, 0, 0.5067], ["Pa", "3a", 0, 0, 0.7125], ["O", "9b", 0.0131, 0.706, 0.5985], ["O", "9b", 0.014, 0.3919, 0.7685]], "relaxed_in": "r²SCAN+U (U = 2.4 eV on Ni)", "before_relaxation": {"source": "a calculated one from the Alexandria database", "space_group": "R3", "cell": {"a": 5.272, "c": 14.199}, "sites": [["Ni", "3a", 0, 0, 0], ["Ni", "3a", 0, 0, 0.2], ["Ni", "3a", 0, 0, 0.503], ["Pa", "3a", 0, 0, 0.7068], ["O", "9b", 0.0089, 0.6988, 0.5992], ["O", "9b", 0.0228, 0.3873, 0.7673]]}}, "values": {"formation_energy_eV_per_atom": -2.015, "energy_above_hull_meV_per_atom": 118, "band_gap_eV": 0.34, "gap_is_direct": false, "least_direct_gap_eV": 0.51, "density_g_per_cm3": 7.6, "volume_Å3_per_atom": 10.99, "magnetic_order": "antiferromagnetic", "kind_of_order_is_decided_in_this_method": true, "net_moment_μB_per_formula_unit": 0.0, "formation_energy_with_spin_orbit_eV_per_atom": -2.026, "band_gap_with_spin_orbit_eV": 0.33, "dimensions_of_bonding": 3, "is_polar": true, "nearest_neighbours_Å": {"Ni–O": 1.96, "Pa–O": 2.16}, "neighbours": {"Ni1": "6 O (3 at 2.02 and 3 at 2.11 Å) [NiO₆ octahedron, angles 80 to 100°]", "Ni2": "6 O (3 at 2.08 and 3 at 2.09 Å) [NiO₆ octahedron, angles 81 to 103°]", "Ni3": "6 O (3 at 1.96 and 3 at 2.03 Å) [NiO₆ octahedron, angles 84 to 96°]", "Pa": "6 O (3 at 2.16 and 3 at 2.24 Å) [PaO₆ octahedron, angles 75 to 108°]", "O1": "3 Ni (1 at 2.02, 1 at 2.03 and 1 at 2.08 Å) and 1 Pa at 2.24 Å", "O2": "3 Ni (1 at 1.96, 1 at 2.09 and 1 at 2.11 Å) and 1 Pa at 2.16 Å"}, "shortest_distances_of_other_pairs_Å": {"Ni–Ni": 2.81, "Ni–Pa": 2.87}, "lowest_mixture_of_other_formulas": [{"formula": "Ni7O8", "space_group": "Fm-3m", "share_of_atoms": 0.643, "formation_energy_eV_per_atom": -1.166, "structure_is_from": "our own calculations"}, {"formula": "Pa2O5", "space_group": "R-3m", "share_of_atoms": 0.35, "formation_energy_eV_per_atom": -3.954, "structure_is_from": "our own calculations"}, {"formula": "O2", "share_of_atoms": 0.007}], "energy_above_that_mixture_meV_per_atom": 118}, "notes_on_the_results": {"notes": ["Through its 6 O, Ni1 shares a face with 1 Ni, edges with 3 Pa, and corners with 9 Ni (Ni–O–Ni 119 to 144°). Through its 6 O, Ni2 shares a face with 1 Ni, edges with 3 Ni, and corners with 3 Ni (Ni–O–Ni 119°) and 6 Pa. Through its 6 O, Ni3 shares a face with 1 Pa, edges with 3 Ni, and corners with 6 Ni (Ni–O–Ni 136 to 144°) and 3 Pa. Through its 6 O, Pa shares a face with 1 Ni, edges with 3 Ni, and corners with 9 Ni.", "The relaxed crystal is itself among the listed phases, one from Alexandria.", "In its magnetic order, a distortion strains the crystal by up to 2.8% and shifts atoms by up to 0.08 Å, which is averaged out in the structure that is given. Before that averaging, Ni3 has 6 O at 1.91 to 2.18 Å; Ni2 has 6 O at 2.04 to 2.14 Å; Ni1 has 6 O at 2.00 to 2.14 Å.", "Occupations of the d shells' natural orbitals, out of 1 for each spin, with U = 2.4 eV on Ni: Ni1, majority 0.99 × 3, 0.98, 0.97 and minority 0.99 × 3, 0.18, 0.16; Ni2, majority 1.00 × 3, 0.99 × 2 and minority 1.00, 0.99 × 2, 0.15, 0.13; Ni3, majority 1.00 × 2, 0.99 × 2, 0.72 and minority 0.99 × 3, 0.29, 0.21.", "The electrons with a U may settle in several states, and this is the lowest that a search found in this cell.", "Spin–orbit coupling changes the gap by at most a third, and on average narrows the direct gaps by under a third of the least one, so the bands are taken not to be inverted by it."]}, "run_times": {"relaxation_and_ground_state": ["The learned potential PET-OMat, first guess at the structure, which DFT may not use (10 atoms): 7 s on 4 vCPUs (AMD EPYC).", "r²SCAN+U single point, 11 runs: from 18 s (20 atoms, 24 k-points, spin-polarised, light settings) to 2.1 min (10 atoms, 320 k-points, spin-polarised, light settings) on 4 vCPUs, summing to 11 min.", "r²SCAN+U single point, 22 runs (spin-polarised): from 14 s (20 atoms, 196 k-points, light settings) to 5.8 min (20 atoms, 500 k-points) on 16 vCPUs, summing to 22 min.", "r²SCAN+U search for the lowest filling of the orbitals, 3 runs (spin-polarised, light settings): from 19 s (20 atoms, 12 k-points) to 59 s (10 atoms, 25 k-points) on 4 vCPUs (AMD EPYC), summing to 1.8 min.", "r²SCAN+U relaxation, 6 runs (spin-polarised): from 99 s (10 atoms, 7×7×7 k-mesh, 8 steps) to 31 min (20 atoms, 192 k-points, 11 steps) on 16 vCPUs, summing to 71 min.", "r²SCAN+U single point with band energies, 3 runs (20 atoms, spin-polarised): from 79 s (60 k-points, bands at 14 k-points) to 10 min (500 k-points, bands at 69 k-points) on 16 vCPUs, summing to 17 min.", "r²SCAN+U+SOC single point with band energies, 2 runs (20 atoms, 60 k-points): 5.2 min (bands at 14 k-points) and 65 min (with a search for the band edges over many further k-points) on 16 vCPUs.", "Together these used 49 vCPU-hours."]}}